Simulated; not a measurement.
{"formula": "Cs2BaPbSb2", "space_group": "Pmc2_1", "property": "spin–orbit splittings at the band edges", "method": {"name": "r²SCAN with spin–orbit coupling", "program": "dft", "known_error": "In our tests on 11 semiconductors with no atom heavier than tellurium, r²SCAN's split-off energies were typically 5% under the measured ones (in Carrier and Wei, arXiv:cond-mat/0403409), while its gaps are usually too narrow, and its spin splittings have had only one test against measurement (Sakano et al., arXiv:1205.3005)."}, "notes": ["The bands, and so the gap, were made self-consistent with spin–orbit coupling, with no atom moved.", "Coordinates of k are in the reciprocal axes of the conventional cell.", "The remaining notes are on the crystal's structure and ground state.", "The ground state's two gaps alone don't show whether spin–orbit coupling has inverted the bands.", "Without spin–orbit coupling, the gap in r²SCAN+rVV10 of a compound of Pb, Bi or Po can be far wider than the real one, as it is in PbTe and Bi₂Te₃.", "With spin–orbit coupling a gap in r²SCAN+rVV10 is usually too narrow, unless the bands are inverted, so it needn't be nearer the real one than the gap without."], "caution": "Some of these results are doubtful; see the notes after them.", "structure": {"cell": {"a": 4.885, "b": 10.497, "c": 9.902}, "sites": [["Cs", "2a", 0, 0.1895, 0], ["Cs", "2b", 0.5, 0.0853, 0.3119], ["Ba", "2a", 0, 0.4455, 0.4246], ["Pb", "2b", 0.5, 0.2965, 0.7296], ["Sb", "2a", 0, 0.1625, 0.5957], ["Sb", "2b", 0.5, 0.4318, 0.1488]], "relaxed_in": "r²SCAN+rVV10", "starting_structure": "a calculated one from the Alexandria database"}, "values": {"r²SCAN_gap_without_the_coupling_eV": 0.54, "r²SCAN_gap_with_the_coupling_eV": 0.31, "valence_top_at": "near k = (0.11, 0.5, 0.01)", "conduction_bottom_at": "near k = (0, 0.25, 0.01)", "valence_spin_splitting_meV": 180, "conduction_spin_splitting_meV": 92}, "ground_state": {"method": "r²SCAN+rVV10", "program": "dft", "energy_above_hull_meV_per_atom": 0, "magnetic_order": "none"}, "notes_on_the_results": {"notes": ["In so narrow a gap the coupling may have inverted the bands, which this calculation doesn't check.", "Without the coupling, neither edge is a threefold level that lies clear of the other bands, so no split-off energy is given.", "Spins at the valence edge: the band's two branches lie 178 meV apart. The edge lies 0.145 Å⁻¹ from the zone-boundary point k = (0, 0.5, 0), where time reversal makes them meet, and 111 meV higher than the band there. The mean of the two branches is higher at the edge too, and without the coupling the edge already lies 0.14 Å⁻¹ from that point. So it has been moved by something besides the splitting, and no linear coefficient describes it. Close to that point the band's branches part by 2αk, with α of 0.74 eV Å along [1 0 0] and next to nothing across it, which doesn't count as the edge's.", "Spins at the conduction edge: the band's two branches lie 92 meV apart. The edge lies 0.150 Å⁻¹ from Γ, where time reversal makes them meet, and 68 meV lower than the band there. Near Γ they part by 2αk, with α of 1.18 eV Å along [1 0 0], 0.51 along [0 1 0], and next to nothing at right angles to both. But the edge lies in a direction in which they part far less, so it has been moved by something else, and no linear coefficient describes it."]}, "run_times": {"this_property": ["r²SCAN single point, 2 runs (12 atoms): 22 s (24 k-points) and 61 s (72 k-points) on 4 vCPUs (Intel Xeon).", "r²SCAN single point with band energies (12 atoms, 60 k-points, bands at 69 k-points): 29 s on 16 vCPUs (Intel Xeon).", "r²SCAN single point with band energies (12 atoms, 60 k-points, bands at 15 k-points): 78 s on 4 vCPUs (Intel Xeon).", "r²SCAN+SOC single point with band energies (12 atoms, 32 k-points, with a search for the band edges over many further k-points): 3.2 min on 16 vCPUs (Intel Xeon).", "Together these used 69 vCPU-minutes."]}}